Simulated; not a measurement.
{"formula": "Zn2Te3O8", "space_group": "C2/c", "property": "relaxed structure and ground state", "method": {"name": "PBEsol", "program": "dft", "in_general": "The crystal is relaxed with density functional theory in a plane-wave PAW code, using PBEsol, a GGA functional, with spin. DFT starts from a learned potential's guess (PET-MAD or PET-OMat) where that lies near the starting structure, and from the starting structure too where the guess goes far. A few collinear magnetic orders are tried wherever a moment survives, and the relaxation keeps the starting symmetry unless such an order lowers it. All this is at 0 K, for perfectly ordered crystals, without zero-point energy, spin–orbit coupling, a Hubbard U or long-range dispersion forces."}, "structure": {"cell": {"a": 12.59, "b": 5.206, "c": 11.708, "beta": 99.6}, "sites": [["Zn", "8f", 0.2292, 0.2115, 0.3437], ["Te", "4e", 0, 0.8542, 0.25], ["Te", "8f", 0.1353, 0.1994, 0.0512], ["O", "8f", 0.0825, 0.0785, 0.3576], ["O", "8f", 0.1132, 0.1155, 0.6384], ["O", "8f", 0.1944, 0.3824, 0.1881], ["O", "8f", 0.2333, 0.5166, 0.4634]], "relaxed_in": "PBEsol", "starting_structure": "a measured one from the Crystallography Open Database", "before_relaxation": {"space_group": "C2/c", "cell": {"a": 12.71, "b": 5.21, "c": 11.82, "beta": 100}, "sites": [["Zn", "8f", 0.228, 0.2112, 0.3455], ["Te", "4e", 0, 0.8615, 0.25], ["Te", "8f", 0.1368, 0.196, 0.0544], ["O", "8f", 0.0788, 0.072, 0.356], ["O", "8f", 0.112, 0.12, 0.638], ["O", "8f", 0.197, 0.376, 0.1883], ["O", "8f", 0.239, 0.5, 0.465]]}}, "values": {"volume_Å3_per_atom": 14.55, "density_g_per_cm3": 5.63, "formation_energy_eV_per_atom": -1.211, "band_gap_eV": 3.27, "least_direct_gap_eV": 3.28, "magnetic_order": "none"}, "measured": ["Measured at an unlisted temperature: a = 12.710 Å, b = 5.210 Å, c = 11.820 Å and β = 100.00° (Naturwissenschaften 53, 273, 1966; COD 1528555). The relaxed volume is 1.8% smaller. In the measured cell, the relaxed fractional coordinates put every atom within 0.12 Å of its measured place."], "notes_on_the_results": {"notes": ["Relaxed Zn₂Te₃O₈: space group C2/c, 26 atoms in the primitive cell, 14.55 Å³ per atom, 5.63 g/cm³", "Neighbours: Zn has 6 O (5 at 2.00 to 2.16 and 1 at 2.53 Å) [ZnO₆ octahedron, uneven bonds, angles 73 to 104°]. Te1 has 4 O (2 at 1.90 and 2 at 2.09 Å). Te2 has 4 O (3 at 1.91 to 1.98 and 1 at 2.28 Å). O1 has 1 Te at 1.90 Å and 1 Zn at 2.00 Å (Te–O–Zn 125°). O2 has 2 Te at 1.98 and 2.09 Å and 1 Zn at 2.16 Å. O3 has 1 Te at 1.91 Å and 2 Zn at 2.01 and 2.03 Å. O4 has 2 Te at 1.94 and 2.28 Å and 2 Zn at 2.11 and 2.53 Å. The shortest Zn–Zn distance is 3.50 Å.", "Formation energy: −1.211 eV per atom, from hcp Zn (space group P6_3/mmc), trigonal Te (space group P3_121) and O₂ molecules.", "Magnetism: no moments survive from a start with parallel spins.", "Band gap (PBEsol): 3.27 eV, indirect, from a point near k = (1, 0.23, 0) to a point near k = (0.61, 0.39, −0.41). The least direct gap is 3.28 eV, at a point near k = (0.65, 0.39, −0.35). Here k is in the reciprocal axes of the conventional cell."]}, "run_times": {"this_calculation": ["PBEsol single point (26 atoms, 24 k-points, spin-polarised): 35 s on 4 vCPUs (Intel Xeon).", "PBEsol single point (26 atoms, 98 k-points): 9 s on 16 vCPUs (AMD EPYC).", "PBEsol relaxation (26 atoms, 24 k-points, 8 steps): 7 s on 16 vCPUs (AMD EPYC).", "PBEsol single point with band energies, 2 runs (26 atoms, 24 k-points): 15 s (bands at 64 k-points) and 20 s (bands at 49 k-points) on 16 vCPUs.", "PBEsol single point with band energies (26 atoms, 24 k-points, bands at 30 k-points): 37 s on 4 vCPUs (Intel Xeon).", "Together these used 18 vCPU-minutes."]}}